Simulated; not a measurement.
{"formula": "CaBrCl", "space_group": "P3m1", "property": "electric field gradients and quadrupole couplings", "method": {"name": "r²SCAN+rVV10", "program": "dft", "known_error": "In our tests on 74 crystals, 83 quadrupole couplings of various elements lay typically 10% from the measured ones, and within 25% four times in five, though small ones can be far off."}, "notes": ["The gradients are for atoms at rest. Vzz is the tensor's principal value of largest size. A coupling is the size of eQVzz/h, for the isotope's tabulated quadrupole moment Q (Stone, IAEA, INDC(NDS)-0833, 2021).", "The remaining notes are on the crystal's structure and ground state.", "The gap of a halide in r²SCAN+rVV10 is typically 25 to 35% too narrow, by our tests."], "values": {"sites": {"Ca": {"Vzz_1e21_V_per_m2": 1.12, "asymmetry": 0.0, "isotope": "43Ca", "quadrupole_coupling_size_MHz": 1.11, "highest_NQR_line_MHz": 0.238}, "Br": {"Vzz_1e21_V_per_m2": -1.02, "asymmetry": 0.0, "isotope": "79Br", "quadrupole_coupling_size_MHz": 7.64, "highest_NQR_line_MHz": 3.82}, "Cl": {"Vzz_1e21_V_per_m2": -2.44, "asymmetry": 0.0, "Vzz_axis": "along c", "isotope": "35Cl", "quadrupole_coupling_size_MHz": 4.82, "highest_NQR_line_MHz": 2.41}}}, "structure": {"cell": {"a": 4.149, "c": 5.992}, "sites": [["Ca", "1a", 0, 0, 0], ["Br", "1b", "1/3", "2/3", 0.2697], ["Cl", "1c", "2/3", "1/3", 0.7762]], "relaxed_in": "r²SCAN+rVV10", "starting_structure": "a calculated one from the Alexandria database"}, "ground_state": {"method": "r²SCAN+rVV10", "program": "dft", "energy_above_hull_meV_per_atom": 19, "magnetic_order": "none"}, "notes_on_the_results": {"notes": ["By Löwdin's projections, Cl's p orbital along the axis of Vzz holds 1.87 electrons, and the two across it 1.84 each on average. These counts move charge from anions to cations, so they compare only between sites with like neighbours, and to about 0.03 electron. In our tests an imbalance of under 0.2 electron followed the gradient poorly."]}, "run_times": {"this_property": ["r²SCAN+rVV10 single point with electric field gradients (3 atoms, 486 k-points): 10 s on 4 vCPUs (Intel Xeon).", "r²SCAN+rVV10 single point (3 atoms, 486 k-points): 12 s on 4 vCPUs (Intel Xeon).", "Together these used 88 vCPU-seconds."]}}